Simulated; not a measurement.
{"formula": "Rb3Sb2Br9", "space_group": "P-3m1", "property": "relaxed structure and ground state", "method": {"name": "vdW-DF2", "program": "VASP 6.6.1", "in_general": "The crystal is relaxed with density functional theory in VASP, a plane-wave PAW code, using vdW-DF2, a nonlocal van der Waals functional, with spin. DFT starts from a learned potential's guess (PET-MAD or PET-OMat) where that lies near the starting structure, and from the starting structure too where the guess goes far. A few collinear magnetic orders are tried wherever a moment survives, and the relaxation keeps the starting symmetry unless such an order lowers it. All this is at 0 K, for perfectly ordered crystals, without zero-point energy, spin–orbit coupling or a Hubbard U. VASP gives the energies, forces and stresses, and our own optimiser moves the atoms and the cell, with the stress corrected for the finite cutoff."}, "values": {"volume_Å3_per_atom": 39.31, "density_g_per_cm3": 3.68, "formation_energy_eV_per_atom": -1.196, "band_gap_eV": 1.91, "least_direct_gap_eV": 1.93, "magnetic_order": "none"}, "structure": {"cell": {"a": 7.995, "c": 9.944}, "sites": [["Rb", "1a", 0, 0, 0], ["Rb", "2d", "1/3", "2/3", 0.3282], ["Sb", "2d", "1/3", "2/3", 0.8037], ["Br", "3e", 0.5, 0, 0], ["Br", "6i", 0.165, 0.835, 0.6577]], "relaxed_in": "vdW-DF2", "starting_structure": "a calculated one from the Materials Project", "before_relaxation": {"space_group": "P-3m1", "cell": {"a": 7.853, "c": 9.705}, "sites": [["Rb", "1a", 0, 0, 0], ["Rb", "2d", "1/3", "2/3", 0.3326], ["Sb", "2d", "1/3", "2/3", 0.8093], ["Br", "3e", 0.5, 0, 0], ["Br", "6i", 0.1687, 0.8313, 0.6597]]}}, "notes_on_the_results": {"notes": ["Relaxed Rb₃Sb₂Br₉: space group P-3m1, 14 atoms in the primitive cell, 39.31 Å³ per atom, 3.68 g/cm³", "Neighbours: Rb1 has 12 Br (6 at 4.00 and 6 at 4.10 Å) [RbBr₁₂ cuboctahedron]. Rb2 has 12 Br (9 at 4.00 and 3 at 4.02 Å) [RbBr₁₂ cuboctahedron]. Sb has 6 Br (3 at 2.75 and 3 at 3.02 Å). Br1 has 2 Sb at 3.02 Å (180° apart) and 4 Rb at 4.00 Å. Br2 has 1 Sb at 2.75 Å and 4 Rb (2 at 4.00, 1 at 4.02 and 1 at 4.10 Å).", "Formation energy: −1.196 eV per atom, from bcc Rb (space group Im-3m), rhombohedral Sb (space group R-3m) and solid Br₂ (space group Cmce).", "Magnetism: no moments survive from a start with parallel spins.", "Band gap (vdW-DF2): 1.91 eV, indirect, from a point near k = (0.08, 0.08, 0) to Γ. At their nearest, the two edges' k-points lie 0.13 Å⁻¹ apart. The least direct gap is 1.93 eV, at Γ. Here k is in the reciprocal axes of the conventional cell."]}, "run_times": {"this_calculation": ["VASP, vdW-DF2 single point (14 atoms, 18 k-points, spin-polarised, light settings): 2.1 min on 16 vCPUs (AMD EPYC).", "The learned potential PET-OMat, finite-difference Hessian to precondition DFT's relaxation, 2 runs (14 atoms): 9 to 10 s each on 4 vCPUs (AMD EPYC).", "VASP, vdW-DF2 relaxation, 2 runs (14 atoms): 6.3 min (36 k-points, 3 steps) and 13 min (18 k-points, 6 steps) on 16 vCPUs (AMD EPYC).", "VASP, vdW-DF2 single point with band energies (14 atoms, 18 k-points, bands at 59 k-points): 8.2 min on 16 vCPUs (AMD EPYC).", "Together these used 7.9 vCPU-hours."]}}